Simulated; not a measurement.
{"formula": "Sr4CrMoO8", "space_group": "C2/m", "property": "electric field gradients and quadrupole couplings", "method": {"name": "r²SCAN+U (U = 1 eV on Cr and 2.7 eV on Mo)", "program": "dft", "known_error": "In our tests on 74 crystals, none a known magnet or with a U, 83 quadrupole couplings lay typically 10% from the measured ones, but small ones can be far off, and in four salts with nearly degenerate d orbitals Fe's Mössbauer splittings were mostly 1.6 to 3 times too large."}, "notes": ["The gradients are for atoms at rest. Vzz is the tensor's principal value of largest size. A coupling is the size of eQVzz/h, for the isotope's tabulated quadrupole moment Q (Stone, IAEA, INDC(NDS)-0833, 2021). A site's number counts its element's sites in the structure's order.", "The gradients are those of the magnetic state, whose order, uneven filling of the orbitals or slight distortion can give a site a gradient or an asymmetry that the structure's symmetry forbids. Where it makes a site's atoms differ, the largest is given. An NQR line leaves out the hyperfine field of that order, which would split it.", "The remaining notes are on the crystal's structure and ground state.", "The gap in r²SCAN+U may be too narrow, but a U on Mo or W can also open a gap in a crystal that is really a metal.", "r²SCAN+U can choose the wrong magnetic order, or give one to a crystal that really has none."], "caution": "Some of these results are doubtful; see the notes after them.", "values": {"sites": {"Sr1": {"Vzz_1e21_V_per_m2": -3.77, "asymmetry": 0.73, "isotope": "87Sr", "quadrupole_coupling_size_MHz": 27.8, "highest_NQR_line_MHz": 4.43}, "Sr2": {"Vzz_1e21_V_per_m2": 2.96, "asymmetry": 0.99, "isotope": "87Sr", "quadrupole_coupling_size_MHz": 21.8, "highest_NQR_line_MHz": 3.33}, "Cr": {"Vzz_1e21_V_per_m2": 1.86, "asymmetry": 0.74, "isotope": "53Cr", "quadrupole_coupling_size_MHz": 6.73, "highest_NQR_line_MHz": 3.66}, "Mo": {"Vzz_1e21_V_per_m2": 5.24, "asymmetry": 0.7, "isotope": "95Mo", "quadrupole_coupling_size_MHz": 2.79, "highest_NQR_line_MHz": 0.775}, "O1": {"Vzz_1e21_V_per_m2": 2.59, "asymmetry": 0.3, "Vzz_axis": "along b (towards a neighbouring Cr)", "isotope": "17O", "quadrupole_coupling_size_MHz": 1.61, "highest_NQR_line_MHz": 0.474}, "O2": {"Vzz_1e21_V_per_m2": -2.39, "asymmetry": 0.92, "Vzz_axis": "at 90° to its shortest bond (to Mo)", "isotope": "17O", "quadrupole_coupling_size_MHz": 1.48, "highest_NQR_line_MHz": 0.396}, "O3": {"Vzz_1e21_V_per_m2": 4.91, "asymmetry": 0.69, "Vzz_axis": "along its bonds to Cr and Mo", "isotope": "17O", "quadrupole_coupling_size_MHz": 3.04, "highest_NQR_line_MHz": 0.846}, "O4": {"Vzz_1e21_V_per_m2": 1.88, "asymmetry": 0.16, "Vzz_axis": "along its bonds to Cr and Mo", "isotope": "17O", "quadrupole_coupling_size_MHz": 1.17, "highest_NQR_line_MHz": 0.348}}}, "structure": {"cell": {"a": 5.483, "b": 12.734, "c": 5.48, "beta": 91.37}, "sites": [["Sr", "4g", 0, 0.3512, 0], ["Sr", "4h", 0, 0.1462, 0.5], ["Cr", "2a", 0, 0, 0], ["Mo", "2d", 0, 0.5, 0.5], ["O", "4g", 0, 0.1596, 0], ["O", "4h", 0, 0.3394, 0.5], ["O", "4i", 0.247, 0, 0.7503], ["O", "4i", 0.255, 0, 0.2534]], "relaxed_in": "r²SCAN+U (U = 1 eV on Cr and 2.7 eV on Mo)", "starting_structure": "a guess, made by putting other elements into another crystal's structure, and relaxing or resizing it with learned potentials"}, "ground_state": {"method": "r²SCAN+U", "program": "dft", "energy_above_hull_meV_per_atom": 0, "magnetic_order": "antiferromagnetic"}, "notes_on_the_results": {"notes": ["By Löwdin's projections, O1's p orbital along the axis of Vzz holds 1.62 electrons, and the two across it 1.70 each on average; O2's p orbital along the axis of Vzz holds 1.71 electrons, and the two across it 1.64 each on average; O3's p orbital along the axis of Vzz holds 1.58 electrons, and the two across it 1.70 each on average. These counts move charge from anions to cations, so they compare only between sites with like neighbours, and to about 0.03 electron. In our tests an imbalance of under 0.2 electron followed the gradient poorly.", "Where the asymmetry is near 1, Vzz's sign and axis say little.", "The remaining notes are on the crystal's structure and ground state.", "The electrons with a U may settle in several states, and this is the lowest that a search found in this cell."]}, "run_times": {"this_property": ["r²SCAN+U single point with electric field gradients (28 atoms, 120 k-points, spin-polarised): 53 s on 16 vCPUs (AMD EPYC).", "r²SCAN+U single point (28 atoms, 120 k-points, spin-polarised): 67 s on 16 vCPUs (AMD EPYC).", "Together these used 32 vCPU-minutes."]}}